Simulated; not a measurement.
{"reaction": "Ta(NtBu)(OMe)3 → Ta(NtBu)(OMe)2 + OMe", "what": "Loss of OMe from (tert-butylimido)trimethoxotantalum as a radical, in the gas", "ligands": {"NtBu": "tert-butylimido", "OMe": "methoxo"}, "about": "Each species is calculated as one uncharged molecule in vacuum, in its lowest form found, whatever its form in a real solid, liquid or vapour. Molecules are chosen to fill series, and some have never been made.", "series": ["Loss of OMe from M(NtBu)(OMe)3 as a radical, in the gas", "Loss of X from Ta(NtBu)X3 as a radical, in the gas", "Loss of OMe from Ta(OMe)3Z (Z doubly bound) as a radical, in the gas"], "method": {"program": "The DFT code, in Gaussian basis sets, with all electrons and scalar relativity (X2C).", "structures": "Shapes, conformers and spins were searched with the learned potential OrbMol-v2. The lowest few of each spin were then relaxed in PBE0-D3(BJ), which also gave the harmonic vibrations. That used x2c-TZVPPall on C and H, and the energies' basis on other atoms.", "energies": "Single points on those structures, each with a search for lower electronic states, in x2c-TZVPPall (quadruple zeta from K on) with added diffuse functions, and with no counterpoise correction. Open shells are unrestricted, and so is a singlet where that lowers it. Each species has the spin that is lowest in ωB97M-V, which is the main method. ωB97M(2) is a double hybrid. Its second-order term can fail badly for a partly filled d shell, above all in the first row.", "CCSD(T)": "On restricted Hartree–Fock orbitals, in x2c-TZVPPall, plus MP2's change on going to x2c-QZVPPall with added diffuse functions. Hf to Hg instead have cc-pwCVTZ-PP and cc-pwCVQZ-PP, with core potentials. The valence is correlated, with any shells just under it, and the rest is frozen. It isn't extrapolated to a complete basis.", "thermal_terms": "An ideal gas at 1 bar, of rigid rotors with PBE0-D3(BJ)'s unscaled harmonic vibrations. The entropy of modes under about 100 cm⁻¹ is damped by Grimme's formula. Only one conformer counts, so entropies and free energies of floppy molecules are rough. All the methods share these terms, and the spin–orbit shift.", "charges_and_bond_orders": "Intrinsic charges and spin populations come from the DFT code's own form of intrinsic atomic orbitals, and bond orders are Wiberg–Mayer indices in similar orbitals.", "spin_orbit_coupling": "Its shift is that of self-consistent two-component PBE0, in a triple-zeta basis with spin–orbit core potentials on heavy atoms. A light degenerate radical has its first-order lowering instead, and a free F, Cl or Br atom has its hydride's shift plus that lowering (an atom's from the DFT code's built-in PBE atom)."}, "check_against_measurements": "This reaction counts as unchecked, as the check had too few cases like it. On 30 measured transition metals' bond enthalpies (nearly all to F, Cl or methyl, and none of them to Zr or Hf), ωB97M-V is off by a mean of 18 kJ/mol (4.8%), and passes the marks that were set beforehand.", "check_of_the_search": "Of 139 random reactions that were searched again, with 2.5 times the effort and other random starts, 0 of 263 species and 2 of 32 saddles came out over 4 kJ/mol lower. The largest fall in a barrier was 41 kJ/mol (13%). The reaction enthalpies moved by a mean of 0.1 kJ/mol (0.04%). That leaves out 1 whose repeat hadn't ended.", "products_less_reactants": {"enthalpy_at_298_K_kJ_per_mol": {"ωB97M-V": 465.3, "PBE0-D3(BJ)": 453.6, "r²SCAN-D4": 453.4, "ωB97M(2)": 473.4, "CCSD(T)": 478.1}, "agreement": "The 5 values agree on its sign. They span 25 kJ/mol, or 5% of ωB97M-V's.", "its_parts_kJ_per_mol": {"ωB97M-V electronic energy": 480.1, "spin–orbit shift": -1.2, "PBE0-D3(BJ) zero-point energy": -16.1, "heating to 298 K": 2.4}, "PBE0-D3(BJ)_entropy_at_298_K_J_per_mol_K": 208, "ωB97M-V_Gibbs_energy_at_1_bar_kJ_per_mol": {"298 K": 403, "500 K": 360, "700 K": 316}, "D3(BJ)_dispersion's_part_of_PBE0's_value_kJ_per_mol": 13.2}, "the_broken_bond_in_PBE0-D3(BJ)": {"ligand": "OMe", "distances_Å": {"Ta–O": 1.895}, "bond_order": 0.92, "relaxed_force_constant_N_per_m": 400, "ligand's_intrinsic_charge_e": -0.38, "ligand's_Bader_charge_e": -0.62, "electronic_energy_to_part_the_unrelaxed_fragments_kJ_per_mol": 493, "their_relaxation_afterwards_kJ_per_mol": {"the rest": -20, "the ligand": -5}}, "ceilings_on_the_rate": {"method": "A rough ceiling, as no path was searched: the equilibrium constant, times the rate at which the two products would rejoin if every collision of hard spheres 5 Å across did so, and at most kT/h. A barrier to rejoining, a change of spin or the need to line up makes the real rate lower, perhaps by powers of ten. It's the forward rate alone, in the high-pressure limit, so a small molecule at a reactor's pressure can be far slower, and a surface far faster. The rates aren't checked against measurements, and an error of 10 kJ/mol changes one 8-fold at 300 °C. The methods share their entropies, whose error can be tenfold too, and isn't in the spread.", "200 °C": {"log10_of_the_rate_per_s": {"ωB97M-V": -30.5, "PBE0-D3(BJ)": -29.2, "r²SCAN-D4": -29.2, "ωB97M(2)": -31.4, "CCSD(T)": -31.9}, "spread_across_methods_in_powers_of_ten": 2.7, "in_ωB97M-V": {"set_by": "the products' parting", "ΔH_kJ_per_mol": 464, "log10_of_the_prefactor_of_exp(−ΔH/RT)_per_s": 20.7}}, "300 °C": {"log10_of_the_rate_per_s": {"ωB97M-V": -21.5, "PBE0-D3(BJ)": -20.4, "r²SCAN-D4": -20.4, "ωB97M(2)": -22.2, "CCSD(T)": -22.7}, "spread_across_methods_in_powers_of_ten": 2.3, "in_ωB97M-V": {"set_by": "the products' parting", "ΔH_kJ_per_mol": 463, "log10_of_the_prefactor_of_exp(−ΔH/RT)_per_s": 20.7}}, "400 °C": {"log10_of_the_rate_per_s": {"ωB97M-V": -15.2, "PBE0-D3(BJ)": -14.3, "r²SCAN-D4": -14.3, "ωB97M(2)": -15.8, "CCSD(T)": -16.2}, "spread_across_methods_in_powers_of_ten": 1.9, "in_ωB97M-V": {"set_by": "the products' parting", "ΔH_kJ_per_mol": 462, "log10_of_the_prefactor_of_exp(−ΔH/RT)_per_s": 20.7}}}, "species": [{"species": "Ta(NtBu)(OMe)3", "name": "(tert-butylimido)trimethoxotantalum", "formula": "C7H18NO3Ta", "spin": "singlet", "starts_relaxed": {"by the learned potential": 40, "by DFT, until clearly higher": 2}, "in_PBE0-D3(BJ)": {"bonds_to_the_centre": [{"ligand": "NtBu", "count": 1, "distances_Å": {"Ta–N": 1.767}, "bond_order": 1.98, "relaxed_force_constant_N_per_m": 767, "ligand's_intrinsic_charge_e": -0.48}, {"ligand": "OMe", "count": 3, "distances_Å": {"Ta–O": 1.894}, "bond_order": 0.92, "relaxed_force_constant_N_per_m": 401, "ligand's_intrinsic_charge_e": -0.38}], "angles_degrees": {"N–Ta–O": [109], "O–Ta–O": [110]}, "centre's_charge_e": {"intrinsic": 1.61, "Bader": 2.75}, "dipole_moment_D": 1.02, "highest_filled_level_eV": -6.88, "orbital_gap_eV": 6.56, "zero_point_energy_kJ_per_mol": 661.1, "entropy_at_298_K_J_per_mol_K": 572, "strongest_harmonic_infrared_bands_[cm⁻¹,km/mol]": [[551, 310], [1168, 736], [1190, 385], [1361, 282], [3016, 286]], "atoms_Å": "Ta 0.000 0.000 0.000; C -1.400 3.693 -0.411; C -1.446 2.501 -1.366; C -2.900 2.139 -1.669; C -0.722 2.854 -2.666; N -0.800 1.382 -0.756; H -1.907 3.447 0.524; H -0.366 3.954 -0.182; H -1.889 4.566 -0.851; H -3.423 1.878 -0.748; H -2.943 1.282 -2.344; H -3.422 2.976 -2.139; H 0.320 3.105 -2.461; H -1.194 3.709 -3.156; H -0.744 2.006 -3.352; C 2.104 -0.265 -2.296; O 1.442 -0.548 -1.099; H 2.069 -1.136 -2.956; H 1.646 0.585 -2.811; H 3.153 -0.028 -2.095; C -2.584 -1.755 -0.068; O -1.254 -1.410 0.182; H -2.625 -2.631 -0.721; H -3.088 -2.003 0.871; H -3.122 -0.933 -0.548; C 0.716 1.605 2.585; O 0.642 0.525 1.703; H 0.245 1.340 3.536; H 1.762 1.857 2.779; H 0.212 2.485 2.177"}}, {"species": "Ta(NtBu)(OMe)2", "name": "(tert-butylimido)dimethoxotantalum", "formula": "C6H15NO2Ta", "spin": "doublet", "⟨S²⟩_in_ωB97M-V": 0.754, "starts_relaxed": {"by the learned potential": 32, "by DFT, until clearly higher": 2}, "in_PBE0-D3(BJ)": {"bonds_to_the_centre": [{"ligand": "NtBu", "count": 1, "distances_Å": {"Ta–N": 1.767}, "bond_order": 2.01, "relaxed_force_constant_N_per_m": 743, "ligand's_intrinsic_charge_e": -0.48}, {"ligand": "OMe", "count": 2, "distances_Å": {"Ta–O": 1.889}, "bond_order": 0.95, "relaxed_force_constant_N_per_m": 407, "ligand's_intrinsic_charge_e": -0.37}], "angles_degrees": {"N–Ta–O": [117], "O–Ta–O": [126]}, "centre's_charge_e": {"intrinsic": 1.22, "Bader": 2.18}, "centre's_intrinsic_spin_population": 1.1, "dipole_moment_D": 0.76, "highest_filled_level_eV": -5.46, "orbital_gap_eV": 3.67, "zero_point_energy_kJ_per_mol": 549.6, "entropy_at_298_K_J_per_mol_K": 547, "strongest_harmonic_infrared_bands_[cm⁻¹,km/mol]": [[1194, 657], [1212, 179], [1353, 245], [3021, 191], [3129, 157]], "atoms_Å": "Ta 0.000 0.000 0.000; C -0.384 3.195 -2.337; C -1.213 2.729 -1.140; C -1.188 3.796 -0.047; C -2.655 2.475 -1.579; N -0.666 1.513 -0.626; H 0.652 3.359 -2.035; H -0.395 2.436 -3.121; H -0.778 4.127 -2.749; H -0.164 3.969 0.289; H -1.779 3.471 0.812; H -1.598 4.741 -0.413; H -2.685 1.704 -2.351; H -3.104 3.387 -1.980; H -3.254 2.134 -0.733; C 1.575 -1.331 -2.446; O 1.013 -1.048 -1.202; H 2.655 -1.471 -2.343; H 1.147 -2.253 -2.847; H 1.392 -0.520 -3.156; C -1.124 -0.286 2.982; O -0.465 -0.475 1.768; H -1.824 -1.108 3.158; H -0.400 -0.271 3.800; H -1.680 0.656 2.987"}}, {"species": "OMe", "name": "methoxyl radical", "formula": "CH3O", "smiles": "C[O]", "spin": "doublet", "⟨S²⟩_in_ωB97M-V": 0.754}], "run_times": ["search over shapes, conformers and spins, with the learned potential OrbMol-v2, 3 runs (5 to 30 atoms): 16 to 252 s each on 4 vCPUs (AMD EPYC).", "PBE0-D3(BJ) relaxations and vibrations, in the DFT code, 2 runs (25 to 30 atoms): 556 to 667 s each on 16 vCPUs (AMD EPYC).", "single points in four functionals, with PBE0's charges and bond orders, in the DFT code, 2 runs (25 to 30 atoms): 204 to 274 s each on 16 vCPUs (AMD EPYC).", "PBE0-D3(BJ) relaxations and vibrations, in the DFT code (5 atoms): 26 s on 4 vCPUs (AMD EPYC).", "single points in four functionals, with PBE0's charges and bond orders, in the DFT code (5 atoms): 17 s on 4 vCPUs (AMD EPYC).", "PBE0 single points without and with spin–orbit coupling, in the DFT code (30 atoms): 30 s on 16 vCPUs (Intel Xeon).", "CCSD(T) in a triple-zeta basis, and MP2 in a quadruple-zeta one, in the DFT code, 2 runs (25 to 30 atoms): 53 to 102 s each on one H200.", "PBE0 single points without and with spin–orbit coupling, in the DFT code (25 atoms): 210 s on 8 vCPUs (AMD EPYC).", "PBE0 single points without and with spin–orbit coupling, in the DFT code (5 atoms): 7 s on 4 vCPUs (AMD EPYC).", "CCSD(T) in a triple-zeta basis, and MP2 in a quadruple-zeta one, in the DFT code (5 atoms): 16 s on 4 vCPUs (AMD EPYC).", "PBE0-D3(BJ) single points of the two unrelaxed fragments, in the DFT code (25 atoms): 38 s on 8 vCPUs (AMD EPYC)."]}